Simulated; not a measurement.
{"formula": "C", "space_group": "Fd-3m", "property": "a dopant's or impurity's charge states, levels and formation energy", "of": {"defect": "interstitial Li"}, "series": ["Guests between the atoms in C (Fd-3m)", "Li between the atoms in different crystals"], "results": {"r²SCAN": {"method": {"name": "r²SCAN supercell at one k-point, searched from several starting structures in PBEsol, corrected for its size, and set against HSE06's band edges, with the energies of the states that are stable or nearly so from a larger supercell of 280 atoms", "program": "VASP 6.6.1 for the supercells and the alignment of the band edges, and our DFT code for the host's permittivities, gap in HSE06 and competing phases, with our own scripts for the search, the relaxations and the size correction", "known_error": "As it's run here, against 10 measured levels of interstitials (all in Si or Ge), this method was 0.08 eV off on average, or 7% of the gap (18% at worst), where guessing mid-gap is 27% off. Any that it didn't find in the gap (2) count as at its edge. That passed our mark. The tests of the method as it's run here weren't blind: the calculation, and our rules for which values count, were refined after results on those cases had been seen, though nothing was fitted to them. Formation energies were checked only for 8 interstitial 3d metals in Si, and were 0.43 eV (16%) from measured ones on average, and mostly too low.", "formation_energies": "They are VASP's, all lowered by 0.21 eV, which is our DFT code's difference from it on single points at a charge of +1, each with its own elements. That is because VASP's PAW files here are lighter."}, "values": {"host_band_gap_in_HSE06_eV": 5.3, "stable_charges": [1, 0], "further_charges_may_be_stable": true, "transition_levels": [{"charges": "+1/0", "above_valence_band_eV": 4.59, "below_conduction_band_eV": 0.71}], "formation_energy_with_fermi_level_at_valence_band_top_eV": {"+1": 4.11, "0": 8.7}, "formation_energy_with_fermi_level_in_mid_gap_eV": 6.76, "growth_for_these_energies": {"favours_the_defect": "most", "chemical_potentials_from_elements_at_0_K_eV": {"Li": -0.26}, "in_equilibrium_with": ["solid Li₄C₃ from OQMD"]}, "unpaired_electrons": {"+1": 0, "0": 1}, "capture_of_a_carrier": {"charge_before": 0, "captures": "hole", "zero_phonon_line_eV": 4.59, "relaxation_energy_eV": 1.24, "mean_phonon_energy_meV": 78, "huang_rhys_factor": 15.9, "classical_barrier_to_nonradiative_capture_eV": 2.27, "emission_peak_if_radiative_eV": 3.35, "emission_width_at_300_K_eV": 0.77}}, "bader_charges": {"method": "Bader's partition of r²SCAN's density in our DFT code, on VASP's structures and spins, in units of e. They are usually much smaller than formal charges.", "by_the_cell's_charge": {"+1": {"guest": 0.8, "nearest_neighbours": [{"element": "C", "count": 10, "mean_charge": -0.1, "in_the_perfect_crystal": 0.0}]}, "0": {"guest": 0.8, "nearest_neighbours": [{"element": "C", "count": 10, "mean_charge": -0.11, "in_the_perfect_crystal": 0.0}]}, "−1": {"guest": 0.8, "nearest_neighbours": [{"element": "C", "count": 9, "mean_charge": -0.12, "in_the_perfect_crystal": 0.0}]}}}, "second_code": {"method": "Our DFT code repeated the stable states in r²SCAN as single points on VASP's structures and spins, with its own PAW files and its own energies of the elements. It then searched each for a lower electronic state, with the spin free and the atoms held. The structures, the band edges, any change in a larger supercell and any hydrogen-like estimate are taken from the first calculation, so those aren't checked.", "levels_above_valence_band": {"(+1/0)": {"VASP_eV": 4.59, "dft_eV": 4.64, "difference_as_percent_of_the_gap": 0.8}}, "formation_energy_from_the_elements_in_mid_gap": {"VASP_eV": 6.71, "dft_eV": 6.5, "difference_as_percent": -3.1}, "search_by_charge": {"+1": "It found no state more than 0.05 eV lower.", "0": "It found no state more than 0.05 eV lower.", "−1": "It found no state more than 0.05 eV lower."}}, "g0w0": {"method": "Our DFT code ran G₀W₀ from r²SCAN, without spin–orbit coupling, on the host's own cell, with a k-mesh of 6×6×6, and on the defect's closed shells, with the supercell's 128 sites and one k-point. A closed shell's quasiparticle gives the level with the atoms held, and our own code corrects that for the cell's size, taking its charge as a point. VASP's energy of the relaxation that follows is added where an electron leaves, and subtracted where one arrives. A level that takes several electrons at once is the mean of its steps. These levels weren't converged in the cell's size or checked against measurements, and a d or f level can depend strongly on the functional from which G₀W₀ starts.", "host's_gap_eV": 5.78, "levels": {"(+1/0)": {"r²SCAN's_level_as_percent_of_HSE06's_gap": 87, "G₀W₀'s_level_above_its_valence_band_eV": 5.12, "as_percent_of_its_gap": 89, "steps": [{"from_charge": 1, "to_charge": 0, "G₀W₀'s_level_with_the_atoms_held_eV": 5.55, "r²SCAN's_relaxation_energy_eV": 0.36, "doubt": "Relaxed from its copy nearest the initial structure, the final state lies 0.07 eV higher in this supercell, so the relaxation energy is unsure by at least that difference.", "change_in_a_larger_supercell_eV": -0.07}]}}}}, "HSE06": {"method": {"name": "HSE06 supercell at one k-point, with the atoms relaxed from where r²SCAN left them after a search in PBEsol, and corrected for its size, with r²SCAN's changes of energy in a larger supercell of 280 atoms", "program": "Our DFT code, after the semilocal runs in VASP 6.6.1, with our own scripts for the search, the relaxations and the size correction", "known_error": "As it's run here, against 9 measured levels of interstitials (all in Si or Ge), this method was 0.13 eV off on average, or 12% of the gap (28% at worst), where guessing mid-gap is 26% off. Any that it didn't find in the gap (2) count as at its edge. That missed our pass mark, since it lacked over a fifth of the levels. It gave no value for 1 more. The tests of the method as it's run here weren't blind: the calculation, and our rules for which values count, were refined after results on those cases had been seen, though nothing was fitted to them."}, "values": {"host_band_gap_eV": 5.3, "stable_charges": [1, 0], "further_charges_may_be_stable": true, "transition_levels": [{"charges": "+1/0", "above_valence_band_eV": 4.74, "below_conduction_band_eV": 0.56}], "capture_of_a_carrier": {"charge_before": 0, "captures": "hole", "zero_phonon_line_eV": 4.74, "relaxation_energy_eV": 1.4, "mean_phonon_energy_meV": 79, "huang_rhys_factor": 17.7, "classical_barrier_to_nonradiative_capture_eV": 1.98, "emission_peak_if_radiative_eV": 3.33, "emission_width_at_300_K_eV": 0.82}}}, "DD-RSH-CAM": {"method": {"name": "DD-RSH-CAM supercell at one k-point, with the atoms relaxed from where r²SCAN left them after a search in PBEsol, and corrected for its size, with r²SCAN's changes of energy in a larger supercell of 280 atoms", "program": "Our DFT code, after the semilocal runs in VASP 6.6.1, with our own scripts for the search, the relaxations and the size correction", "known_error": "As it's run here, against 9 measured levels of interstitials (all in Si or Ge), this method was 0.23 eV off on average, or 20% of the gap (54% at worst), and mostly too high, where guessing mid-gap is 26% off. Any that it didn't find in the gap (2) count as at its edge. That missed our pass mark, since it lacked over a fifth of the levels. It gave no value for 1 more. The tests of the method as it's run here weren't blind: the calculation, and our rules for which values count, were refined after results on those cases had been seen, though nothing was fitted to them."}, "values": {"host_band_gap_eV": 5.56, "stable_charges": [1, 0], "further_charges_may_be_stable": true, "transition_levels": [{"charges": "+1/0", "above_valence_band_eV": 4.92, "below_conduction_band_eV": 0.63}], "capture_of_a_carrier": {"charge_before": 0, "captures": "hole", "zero_phonon_line_eV": 4.92, "relaxation_energy_eV": 1.38, "mean_phonon_energy_meV": 80, "huang_rhys_factor": 17.3, "classical_barrier_to_nonradiative_capture_eV": 2.27, "emission_peak_if_radiative_eV": 3.54, "emission_width_at_300_K_eV": 0.82}}}}, "agreement": "The functionals r²SCAN, HSE06 and DD-RSH-CAM agree that this defect can turn positive (a donor level), and that it is stable at a charge of +1 and 0. A level counts here however deep it is, and needn't dope the crystal. Further charges may be stable in each. The one level that can be compared is (+1/0): r²SCAN, HSE06 and DD-RSH-CAM put it 87%, 89% and 88% of the way up their gaps, and differ by 2% of the gap. These results aren't independent: the hybrids start from r²SCAN's structures and spins, or from each other's, and try no other charge, and r²SCAN takes HSE06's band edges.", "formation_energy_from_the_elements_in_mid_gap": {"about": "The guest comes from its element at 0 K, and any atom that it replaces returns to its own, so no compound limits their chemical potentials. The Fermi level is in the middle of HSE06's gap, and each method has its own lowest charge there. The elements have r²SCAN's structures and magnetic orders in each method, but for weak moments and moves worth under 0.05 eV, and any change that r²SCAN found in a larger supercell is added in each. Unless it's noted otherwise, the r²SCAN and rev-vdW-DF2 values are VASP's, shifted by our DFT code's difference from it on single points in r²SCAN. The HSE06 value comes from the same code and supercells as its levels, with no dispersion forces. The rev-vdW-DF2 value comes from single points in VASP on r²SCAN's structures and spins, at each charge within 0.5 eV of the lowest in r²SCAN. HSE06's and rev-vdW-DF2's formation energies haven't been checked against measurements. The shift of VASP's values is 0.21 eV downwards.", "r²SCAN": {"program": "VASP, shifted towards our DFT code", "charge": 1, "energy_eV": 6.5}, "HSE06": {"program": "our DFT code", "charge": 1, "energy_eV": 6.53, "by_charge_with_fermi_level_at_valence_band_top_eV": {"+1": 3.88, "0": 8.62}}, "rev-vdW-DF2": {"program": "VASP, shifted towards our DFT code", "charge": 1, "energy_eV": 6.59}, "agreement": {"on_the_sign": "they agree", "spread_eV": 0.09, "spread_as_percent_of_the_mean_size": 1}}, "explaining_quantities": {"about": "These are for the first supercell, and the charges that came out stable, except those whose energy is only an estimate. Each functional relaxes from the last one's structure, and stops once it's predicted to gain under 8 meV more (16 in r²SCAN, after its first step), so distances may be a few hundredths of an Å off its own minimum, or still the last one's. One k-point can split bonds that should be equal, by as much as 6% for a soft centre in a narrow gap, and so a splitting of that size doesn't show a real distortion. A guest's move off its site may be false too. Orbitals are Kohn–Sham ones at the supercell's one k-point, which misses the band edges, and count from that functional's own valence-band top with no correction for the cell's charge, so they aren't transition levels. The nearest atoms needn't all be bonded.", "host_band_edges_on_r²SCAN's_structure_with_the_mean_potentials_aligned": {"r²SCAN": {"valence_band_top_eV": 0.0, "conduction_band_bottom_eV": 4.33}, "HSE06": {"valence_band_top_eV": -0.6, "conduction_band_bottom_eV": 4.7}}, "host_static_permittivity_in_r²SCAN_principal_values": [5.8, 5.8, 5.8], "r²SCAN": {"moments_and_shares": "within VASP's atomic spheres", "by_charge": {"+1": {"no_atom_moved_in_this_functional": true, "nearest_atoms_Å": {"C": [1.62, 1.63, 1.63, 1.63, 1.83, 1.83, 1.83, 1.83, 1.83, 1.83]}, "largest_move_of_a_host_atom_Å": 0.09, "the_cell's_moment_μB": 0, "highest_filled_orbital": {"eV": -0.36, "percent_on_the_guest": 0}, "lowest_empty_orbital": {"eV": 4.71, "percent_on_the_guest": 0}}, "0": {"nearest_atoms_Å": {"C": [1.62, 1.63, 1.68, 1.68, 1.79, 1.83, 1.83, 1.86, 1.86, 1.95]}, "largest_move_of_a_host_atom_Å": 0.27, "the_cell's_moment_μB": 1, "moment_on_the_guest_μB": 0.01, "highest_filled_orbital": {"eV": 3.4, "percent_on_the_guest": 2}, "lowest_empty_orbital": {"eV": 4.44, "percent_on_the_guest": 2}}, "-1": {"is_settled": false, "no_atom_moved_in_this_functional": true, "nearest_atoms_Å": {"C": [1.61, 1.63, 1.73, 1.73, 1.74, 1.82, 1.83, 1.88, 1.89]}, "largest_move_of_a_host_atom_Å": 0.39, "the_cell's_moment_μB": 0, "highest_filled_orbital": {"eV": 3.85, "percent_on_the_guest": 4}, "lowest_empty_orbital": {"eV": 4.95, "percent_on_the_guest": 0}}}}, "HSE06": {"moments_and_shares": "Hirshfeld's and Voronoi's, in our DFT code", "by_charge": {"+1": {"no_atom_moved_in_this_functional": true, "nearest_atoms_Å": {"C": [1.62, 1.63, 1.63, 1.63, 1.83, 1.83, 1.83, 1.83, 1.83, 1.83]}, "largest_move_of_a_host_atom_Å": 0.09, "the_cell's_moment_μB": 0, "highest_filled_orbital": {"eV": -0.39, "percent_on_the_guest": 0}, "lowest_empty_orbital": {"eV": 5.72, "percent_on_the_guest": 0}}, "0": {"nearest_atoms_Å": {"C": [1.61, 1.63, 1.68, 1.68, 1.79, 1.83, 1.83, 1.86, 1.86, 1.96]}, "largest_move_of_a_host_atom_Å": 0.28, "the_cell's_moment_μB": 1, "moment_on_the_guest_μB": 0.02, "highest_filled_orbital": {"eV": 3.62, "percent_on_the_guest": 2}, "lowest_empty_orbital": {"eV": 5.35, "percent_on_the_guest": 2}}, "-1": {"is_settled": false, "nearest_atoms_Å": {"C": [1.61, 1.63, 1.74, 1.74, 1.74, 1.82, 1.82, 1.89, 1.89]}, "largest_move_of_a_host_atom_Å": 0.42, "the_cell's_moment_μB": 0, "highest_filled_orbital": {"eV": 4.02, "percent_on_the_guest": 3}, "lowest_empty_orbital": {"eV": 5.95, "percent_on_the_guest": 0}}}}, "DD-RSH-CAM": {"moments_and_shares": "Hirshfeld's and Voronoi's, in our DFT code", "by_charge": {"+1": {"no_atom_moved_in_this_functional": true, "nearest_atoms_Å": {"C": [1.62, 1.63, 1.63, 1.63, 1.83, 1.83, 1.83, 1.83, 1.83, 1.83]}, "largest_move_of_a_host_atom_Å": 0.09, "the_cell's_moment_μB": 0, "highest_filled_orbital": {"eV": -0.4, "percent_on_the_guest": 0}, "lowest_empty_orbital": {"eV": 6.02, "percent_on_the_guest": 0}}, "0": {"nearest_atoms_Å": {"C": [1.61, 1.63, 1.68, 1.68, 1.78, 1.83, 1.83, 1.85, 1.86, 1.95]}, "largest_move_of_a_host_atom_Å": 0.28, "the_cell's_moment_μB": 1, "moment_on_the_guest_μB": 0.02, "highest_filled_orbital": {"eV": 3.61, "percent_on_the_guest": 2}, "lowest_empty_orbital": {"eV": 5.69, "percent_on_the_guest": 2}}, "-1": {"is_settled": false, "nearest_atoms_Å": {"C": [1.61, 1.63, 1.73, 1.74, 1.74, 1.82, 1.82, 1.88, 1.89]}, "largest_move_of_a_host_atom_Å": 0.41, "the_cell's_moment_μB": 0, "highest_filled_orbital": {"eV": 4.0, "percent_on_the_guest": 3}, "lowest_empty_orbital": {"eV": 6.23, "percent_on_the_guest": 0}}}}}, "structure": {"host": {"relaxed_in": "r²SCAN", "relaxed_by": "our DFT code", "origin_choice": 2, "cell": {"a": 3.56}, "sites": [["C", "8a", 0.125, 0.125, 0.125]], "starting_structure": "a measured one from the Crystallography Open Database"}, "defect_in_r²SCAN": {"supercell_vectors_Å": [[7.119, -7.119, 0.0], [7.119, 0.0, 7.119], [0.0, -7.119, 7.119]], "the_16_nearest_atoms_from_the_guest_by_charge_Å": {"+1": [["C", -0.94, -0.94, -0.94], ["C", -0.94, 0.94, 0.94], ["C", 0.94, -0.94, 0.94], ["C", 0.94, 0.94, -0.94], ["C", 0.0, 1.83, 0.0], ["C", 0.0, 0.0, -1.83], ["C", 0.0, -1.83, 0.0], ["C", -1.83, 0.0, 0.0], ["C", 0.0, 0.0, 1.83], ["C", 1.83, 0.0, 0.0], ["C", 0.89, -2.68, -0.89], ["C", 0.89, -0.89, -2.68], ["C", 2.68, -0.89, -0.89], ["C", 2.68, 0.9, 0.9], ["C", -0.9, -2.68, 0.9], ["C", -0.9, 0.9, -2.68]], "0": [["C", 1.04, 1.05, -0.66], ["C", -0.99, -0.99, -0.83], ["C", -0.94, 0.9, 1.06], ["C", 0.9, -0.95, 1.06], ["C", -0.15, -0.16, -1.78], ["C", 1.82, 0.02, 0.16], ["C", 0.02, 1.83, 0.16], ["C", -1.85, -0.03, 0.13], ["C", -0.03, -1.85, 0.13], ["C", -0.02, -0.03, 1.95], ["C", -0.93, 0.84, -2.55], ["C", 0.84, -0.94, -2.55], ["C", 2.65, -0.91, -0.75], ["C", -0.91, 2.65, -0.75], ["C", -2.71, 0.86, -0.76], ["C", 0.86, -2.71, -0.76]], "-1, not settled": [["C", 1.09, 1.09, -0.48], ["C", -1.02, -1.04, -0.75], ["C", -0.96, 0.86, 1.15], ["C", 0.87, -0.97, 1.15], ["C", -0.21, -0.24, -1.71], ["C", 0.02, 1.8, 0.27], ["C", 1.81, 0.01, 0.26], ["C", -1.86, -0.07, 0.24], ["C", -0.05, -1.88, 0.23], ["C", -0.04, -0.05, 2.04], ["C", -0.95, 0.79, -2.44], ["C", 0.81, -0.97, -2.45], ["C", -0.92, 2.61, -0.65], ["C", 2.62, -0.93, -0.65], ["C", -2.72, 0.83, -0.65], ["C", -1.81, 1.71, -1.53]]}}}, "notes": {"on all the methods": ["Charges from +1 to −1 were calculated, in a supercell of 128 atoms whose images lie 10.1 Å apart. There, at one mean-value k-point, away from Γ, VASP relaxed 63 defect structures with PBEsol, and then, with r²SCAN, the best at each charge that the defect held. A relaxation stops, often at its first step in the second functional, once it is predicted to gain under 4 meV more in the first or 8 meV in the second (16 after its first step), and that gain is counted. One that runs out of steps may have up to 50 meV left. The size correction (after Kumagai and Oba) uses a static permittivity of 5.8. Of the structures in PBEsol, 56 began from random places, at charges of +1, 0 and −1. An earlier best structure at each such charge was also relaxed further in PBEsol, towards a tolerance of 0.2 meV. Where PBEsol left other forms near the best there, the lowest few were relaxed in r²SCAN too. That stage found no clearly lower state that is counted.", "At a charge of −1 the defect has more electrons than its kind usually holds. The extra electrons may be trapped on the host's atoms beside it, and no run shows whether they would be lower if trapped far away.", "Only its likeliest places and some random ones were calculated, so a lower one may have been missed.", "A guest that takes a host atom's site, and leaves that atom between the others, can count as this defect too, but the search often misses such forms. The values aren't compared with those of the two as separate defects, which may cost less.", "Only the nearest neighbours are listed, so longer bonds may be left out.", "Every value leaves out spin–orbit coupling, which in r²SCAN hardly changes the host's gap.", "The host was relaxed with its symmetry kept. On a coarser k-mesh that both codes took, VASP's gap with the supercell's PAW files differs from our DFT code's in HSE06 by −0.018 eV (−0.3%), and in DD-RSH-CAM by −0.009 eV (−0.2%).", "DD-RSH-CAM's share of exact exchange comes from the electronic permittivity in r²SCAN, and wasn't made self-consistent. Fitted to the screening in the random-phase approximation on r²SCAN's bands, its inverse range is 1.68 Å⁻¹.", "The search can still miss a lower structure. In 91 settled defects of a random sample, twelve further random starting structures at each charge that they held lowered the least energy at some Fermi level by over 0.1 eV in 11, in r²SCAN's first supercell. The median of those falls was 0.4 eV (17% of the gap), and the largest 1.9 eV. Counting unstable charges too, 27 of 424 states fell by over 0.1 eV. This record's search had one more round than was tested there, and how often that still misses a structure wasn't measured.", "To scale any error here, 0.1 eV is 1.9% of this crystal's gap in HSE06. The tests and other runs of ours that the methods' notes cite mostly used earlier builds of the programs."], "on r²SCAN": ["Aligned by the mean electrostatic potential, HSE06's valence-band top lies 0.60 eV below r²SCAN's, and its conduction-band bottom 0.38 eV above r²SCAN's, whose gap is 4.33 eV with the supercell's settings. Unless it is said below, a deep level stays put while those edges move, so its depth changes by that edge's shift.", "With r²SCAN, VASP also relaxed the states that are stable or nearly so in a larger supercell, of 280 atoms whose images lie 12.8 Å apart, and corrected them likewise. That changed their energies by −0.03 eV at +1, −0.10 eV at 0 and −0.25 eV at −1. The results include those changes, while the structures and the relaxation that follows a capture are the first cell's. Any other charge takes the change of the nearest one that was repeated. Counting from the valence-band top, the first cell alone gave (+1/0) at 4.67 eV; (0/−1) at 5.00 eV. Not all of that is settled. A still larger cell might move (0/−1) by up to as much again, either way.", "At a charge of +1, it has 10 C at 1.62 to 1.83 Å. At a charge of 0, with one unpaired electron and 65% of the atoms' spin on two C, it has 10 C at 1.62 to 1.95 Å. At a charge of −1, it has 9 C at 1.61 to 1.89 Å.", "From its element at 0 K, whatever else that would form, it costs 0.26 eV less.", "At a charge of 0 the defect can capture a hole from the valence-band top, which frees 4.59 eV. The atoms then move, by 1.3 amu^½ Å in mass-weighted distance, and give 1.24 eV to phonons, so the emission peaks at 3.35 eV. By the forces that set off that motion, the phonons' mean energy is 78 meV, and so the Huang–Rhys factor is 16. That makes the band 0.73 eV wide at half its height in the cold, and 0.77 eV at 300 K. The two states' parabolas cross 2.3 eV up, which is the classical barrier to capture without light. Any error in HSE06's gap passes into these energies. Stiff modes rule the phonons' mean energy, so the Huang–Rhys factor is a lower bound. In our tests of an earlier version of this method in GaN, emission peaks were 0.15 to 0.9 eV too low, or 4 to 26% of its gap.", "A charge more negative than 0 would be unusual for this defect, and isn't counted. Whether a charge more negative than 0 is stable isn't known, since that turns on an energy that this method can't give.", "These numbers aren't settled, and are only for information. With the Fermi level at the valence-band top, the formation energy came out at 13.56 eV at a charge of −1. Counted from the valence-band top, the runs put the level (0/−1) at 4.85 eV.", "HSE06 often makes so wide a gap too narrow, by a few tenths of an eV or, in the widest, by over 2 eV, so levels may lie further from one edge or both than is given, and one just inside the true gap may be missed. The edges' error also passes into the formation energies of charged states, and of those with a shallow or localised carrier.", "The chemical potentials rest on energies at 0 K in r²SCAN, by our DFT code, of the elements, the host and any competing phases, each relaxed within its symmetry and searched for lower magnetic states in small cells. Those phases were picked from lists of known and predicted crystals by earlier calculations and learned potentials' estimates, so one may have been missed. Unmeasured cells that seem to be only the host with a little of the guest weren't counted.", "The potentials depend on a compound of which our lists have no measured structure. If it isn't really so stable, the defect would usually cost less.", "By these energies, which may misrank them, this crystal lies at least 115 meV per atom above another form of its formula. Competing phases that are at least four fifths that formula were raised by as much for that part of their atoms, or that difference would count many times over."], "on HSE06": ["Our DFT code then relaxed the perfect cell and three of the defect's structures in HSE06, on the same lattice. The perfect cell's atoms hardly moved. The valence-band top is the perfect cell's highest level, moved by HSE06's step from its k-point to the true top, and the gap of 5.3 eV is HSE06's by our DFT code.", "The study in r²SCAN has these doubts. A charge more negative than 0 would be unusual for this defect, and isn't counted. Whether a charge more negative than 0 is stable isn't known, since that turns on an energy that this method can't give. The hybrid started only from its structures, so a level beside a charge of −1 isn't settled here either.", "At each structure's end our DFT code searched for a lower electronic state, with the net spin free. The atoms were held in that search, so it can miss a state that is lower only once they have moved. For the states that count it found none more than 0.03 eV lower.", "With r²SCAN, VASP also relaxed the states that are stable or nearly so in a larger supercell, of 280 atoms whose images lie 12.8 Å apart, and corrected them likewise. That changed their energies by −0.03 eV at +1, −0.10 eV at 0 and −0.25 eV at −1. HSE06 wasn't run in that cell, and its energies at those charges are given the same changes. A still larger cell might move a level by up to as much again, either way. Any other charge takes the change of the nearest one that was repeated.", "As the Fermi level rises through the gap, the defect's charge seems to go from +1 to 0, then −1. (+1/0) lies 4.74 eV above the valence-band top and 0.56 eV below the conduction-band bottom. (0/−1) isn't settled, and came out 4.86 eV above the valence-band top and 0.44 eV below the conduction-band bottom.", "Counting from the valence-band top, the study from r²SCAN's energies, in the same gap, has (+1/0) at 4.59 eV; (0/−1) at 4.85 eV. Not all of that study's levels are settled.", "At a charge of +1, it has 10 C at 1.62 to 1.83 Å. At a charge of 0, with one unpaired electron and 53% of the atoms' spin on two C, it has 10 C at 1.61 to 1.96 Å. At a charge of −1, it has 9 C at 1.61 to 1.89 Å.", "The defect's own relaxation in HSE06 gained 0.00 eV at +1, 0.01 eV at 0 and 0.02 eV at −1.", "At a charge of 0 the defect can capture a hole from the valence-band top, which frees 4.74 eV. The atoms then move, by 1.3 amu^½ Å in mass-weighted distance, and give 1.40 eV to phonons, so the emission peaks at 3.33 eV. By the forces that set off that motion, the phonons' mean energy is 79 meV, and so the Huang–Rhys factor is 18. That makes the band 0.78 eV wide at half its height in the cold, and 0.82 eV at 300 K. The two states' parabolas cross 2.0 eV up, which is the classical barrier to capture without light. Any error in HSE06's gap passes into these energies. Stiff modes rule the phonons' mean energy, so the Huang–Rhys factor is a lower bound. This hybrid's light, as it's calculated here, wasn't checked against measurement.", "HSE06 often makes so wide a gap too narrow, by a few tenths of an eV or, in the widest, by over 2 eV, so levels may lie further from one edge or both than is given, and one just inside the true gap may be missed."], "on DD-RSH-CAM": ["Our DFT code then relaxed the perfect cell and three of the defect's structures in DD-RSH-CAM, on the same lattice. The perfect cell's atoms hardly moved. The valence-band top is the perfect cell's highest level, moved by DD-RSH-CAM's step from its k-point to the true top, and the gap of 5.6 eV is DD-RSH-CAM's by our DFT code. DD-RSH-CAM's share of exact exchange falls from 100% at short range to 17% at long range, which is the inverse of the crystal's electronic permittivity, and is half way between at 0.3 Å.", "The study in r²SCAN has these doubts. A charge more negative than 0 would be unusual for this defect, and isn't counted. Whether a charge more negative than 0 is stable isn't known, since that turns on an energy that this method can't give. The hybrid started only from its structures, so a level beside a charge of −1 isn't settled here either.", "At each structure's end our DFT code searched for a lower electronic state, with the net spin free. The atoms were held in that search, so it can miss a state that is lower only once they have moved. For the states that count it found none more than 0.03 eV lower.", "With r²SCAN, VASP also relaxed the states that are stable or nearly so in a larger supercell, of 280 atoms whose images lie 12.8 Å apart, and corrected them likewise. That changed their energies by −0.03 eV at +1, −0.10 eV at 0 and −0.25 eV at −1. DD-RSH-CAM wasn't run in that cell, and its energies at those charges are given the same changes. A still larger cell might move a level by up to as much again, either way. Any other charge takes the change of the nearest one that was repeated.", "As the Fermi level rises through the gap, the defect's charge seems to go from +1 to 0, then −1. (+1/0) lies 4.92 eV above the valence-band top and 0.63 eV below the conduction-band bottom. (0/−1) isn't settled, and came out 5.03 eV above the valence-band top and 0.52 eV below the conduction-band bottom.", "Counting from the valence-band top, the study from r²SCAN's energies, in HSE06's gap of 5.3 eV, has (+1/0) at 4.59 eV; (0/−1) at 4.85 eV. That puts (+1/0) 0.71 eV and (0/−1) 0.44 eV below HSE06's conduction-band bottom. Not all of that study's levels are settled.", "At a charge of +1, it has 10 C at 1.62 to 1.83 Å. At a charge of 0, with one unpaired electron and 52% of the atoms' spin on two C, it has 10 C at 1.61 to 1.95 Å. At a charge of −1, it has 9 C at 1.61 to 1.89 Å.", "The defect's own relaxation in DD-RSH-CAM gained 0.00 eV at +1, 0.01 eV at 0 and 0.02 eV at −1.", "At a charge of 0 the defect can capture a hole from the valence-band top, which frees 4.92 eV. The atoms then move, by 1.3 amu^½ Å in mass-weighted distance, and give 1.38 eV to phonons, so the emission peaks at 3.54 eV. By the forces that set off that motion, the phonons' mean energy is 80 meV, and so the Huang–Rhys factor is 17. That makes the band 0.78 eV wide at half its height in the cold, and 0.82 eV at 300 K. The two states' parabolas cross 2.3 eV up, which is the classical barrier to capture without light. Any error in DD-RSH-CAM's gap passes into these energies. Stiff modes rule the phonons' mean energy, so the Huang–Rhys factor is a lower bound. This hybrid's light, as it's calculated here, wasn't checked against measurement."]}, "run_times": ["HSE06 single point, with a search for lower states, in our DFT code, 2 runs (128 to 129 atoms): 8 to 14 s each on one H200.", "HSE06 relaxation, with a search for lower states, in our DFT code (128 atoms): 9 s on one H200.", "HSE06 band edges of the host in our DFT code (2 atoms): 4 s on 16 vCPUs (AMD EPYC).", "HSE06 relaxation, with a search for lower states, in our DFT code, 3 runs (129 atoms): 216 to 422 s each on 8 vCPUs (Intel Xeon).", "DD-RSH-CAM single point, with a search for lower states, in our DFT code, 2 runs (128 to 129 atoms): 9 to 24 s each on one H200.", "DD-RSH-CAM relaxation, with a search for lower states, in our DFT code (128 atoms): 19 s on one H200.", "DD-RSH-CAM band edges of the host in our DFT code (2 atoms): 6 s on 16 vCPUs (AMD EPYC).", "DD-RSH-CAM relaxation, with a search for lower states, in our DFT code, 3 runs (129 atoms): 303 to 615 s each on 8 vCPUs (AMD EPYC, Intel Xeon).", "HSE06 single point of a reference in our DFT code (1 atoms): 16 s on 8 vCPUs (Intel Xeon).", "r²SCAN single point, with a search for lower states, in our DFT code, 4 runs (128 to 129 atoms): 38 to 60 s each on 8 vCPUs (AMD EPYC, Intel Xeon).", "r²SCAN single point of a reference in our DFT code (1 atoms): 3 s on 8 vCPUs (AMD EPYC).", "G₀W₀ of the host in our DFT code (2 atoms): 8 s on 16 vCPUs (AMD EPYC).", "G₀W₀ of a doped supercell in our DFT code, 2 runs (129 atoms): 45 to 90 s each on 16 vCPUs (AMD EPYC)."]}